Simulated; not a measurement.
{"material": "amorphous Ge₆₈Si₁₇Al₁₅ oxide", "family": "optical oxide films and glasses", "design": {"base": "Ge", "second": "Si", "second_percent": 17, "third": "Al", "third_percent": 15, "fourth": null, "fourth_percent": 0}, "nominal_atomic_percent": {"Al": 5.13, "Ge": 23.25, "O": 65.81, "Si": 5.81}, "method": "One cell of this glass, which learned potentials quenched from the melt and DFT then relaxed. One cell's values scatter about the glass's. Springs kept the hot anions from pairing. So fast a quench leaves more disorder than a real glass has, and the composition may really crystallise or unmix. VASP then calculated the cells in r²SCAN+rVV10 at one k-point, without spin. A cell counts as relaxed if no force is over 0.15 eV/Å. A learned potential proposes how the ions follow a strain or a field, and directions in which it slides are pinned. That can leave one cell's modulus a fifth too high. The moduli are Voigt's averages, an upper bound. Neighbours are counted within 1.32 times the cation's usual distance to its three nearest anions, and their means are over the cations. The mean bond length averages each kind of bond's median. The formation energy is from the elements' crystals and molecules, whose runs had their own cutoff and k-meshes, with no correction. The electrons' responses are plain r²SCAN's. The spectrum is of independent electrons on a finer mesh, with the empty bands raised by HSE06's shift. Tauc's line is fitted where α is 30,000 to 200,000 per cm, and no gap is given where it ends well below the cells' lowest transitions. The index is at 633 nm, from ε∞ in a finite field, with that spectrum's dispersion.", "check_against_measurements": {"summary": "Against measurements on dense films and bulk glasses of oxides and oxynitrides, this method's mean error, and its root-mean-square error in a change, were: density 1% low and 5% (45 cases); Young's modulus 18% low and 21% (29 cases); index 1% high and 3% (34 cases); dielectric constant κ 3% low and 37% (76 cases); Tauc gap 13% low and 23% (31 cases, and 1 with no value). Over amorphous materials of all sorts, they were 1% high and 2% for 50 bond lengths, and 1% high and 13% for 53 coordination numbers. No formation energy or thermal conductivity was compared.", "properties": {"density": {"bar": "met", "least_change_taken_as_resolved": "12%"}, "Young's modulus": {"bar": "missed, with an error in a change of 21% (23% among films), against a bar of 11% and 64% for predicting no change", "least_change_taken_as_resolved": "26%"}, "refractive index": {"bar": "missed, with an error in a change of 4.1% among films, against a bar of 3.5% and 19% for predicting no change", "least_change_taken_as_resolved": "7%"}, "dielectric constant κ": {"bar": "missed, with an error in a change of 37% (45% among films), against a bar of 15% and 90% for predicting no change", "least_change_taken_as_resolved": "57%"}, "Tauc gap": {"bar": "missed, with an error in a change of 23%, against a bar of 9% and 39% for predicting no change", "least_change_taken_as_resolved": "26%"}, "mean bond length": {"bar": "missed, with an error in a change of 2.7% among films, against a bar of 2% and 22% for predicting no change", "least_change_taken_as_resolved": "4%"}, "mean coordination number": {"bar": "missed, with an error in a change of 13% (15% among films), against a bar of 10% and 69% for predicting no change", "least_change_taken_as_resolved": "17%"}}}, "atoms_in_the_cell": {"Al": 4, "Ge": 23, "O": 64, "Si": 6}, "density_g_per_cm3": 3.628, "youngs_modulus_gpa": 65.982, "mean_coordination": 4.0, "mean_bond_length_angstrom": 1.729, "formation_energy_ev_per_atom": -2.083, "static_dielectric_constant": 6.067, "refractive_index": 1.651, "tauc_gap_ev": 4.923, "bulk_modulus_gpa": 44.233, "shear_modulus_gpa": 26.364, "electronic_dielectric_constant": 2.675, "hse06_gap_between_levels_at_gamma_ev": 4.779, "failures": [], "structure_from_the_learned_potential": {"cubic_cell_side_angstrom": 11.123, "positions_angstrom": {"Al": [[6.647, 0.579, 9.879], [5.056, 3.582, 9.464], [2.263, 1.323, 5.217], [10.32, 5.11, 5.498]], "Ge": [[3.584, 5.828, 10.873], [3.133, 6.943, 2.732], [8.198, 0.599, 6.425], [1.04, 6.833, 9.436], [8.356, 3.06, 4.607], [10.756, 4.478, 8.48], [7.889, 4.631, 10.486], [0.066, 9.65, 10.737], [3.737, 1.103, 10.619], [0.745, 4.832, 2.583], [5.088, 0.346, 6.229], [8.755, 10.515, 3.571], [2.986, 2.617, 2.366], [3.17, 10.241, 8.456], [7.514, 7.494, 4.067], [9.37, 3.154, 1.595], [4.886, 9.148, 3.875], [6.793, 10.161, 1.432], [2.441, 3.508, 7.511], [9.505, 7.984, 6.464], [0.306, 9.942, 4.692], [8.267, 7.174, 1.29], [1.065, 0.913, 9.254]], "O": [[4.269, 6.636, 9.437], [7.115, 10.18, 9.125], [7.706, 6.342, 2.739], [7.967, 7.477, 5.725], [7.874, 3.731, 0.868], [8.159, 11.096, 2.05], [3.304, 5.934, 4.11], [10.566, 6.688, 6.171], [1.737, 10.77, 5.141], [4.234, 6.499, 6.651], [10.695, 1.77, 8.949], [8.998, 2.028, 5.88], [10.341, 9.451, 5.966], [1.846, 6.092, 10.799], [3.326, 8.601, 3.25], [10.005, 7.275, 1.606], [1.49, 10.709, 8.18], [9.543, 9.869, 10.16], [8.146, 6.29, 10.902], [3.759, 8.732, 7.899], [8.056, 1.588, 9.737], [2.401, 4.642, 6.151], [0.884, 8.539, 9.681], [10.369, 4.072, 6.899], [6.678, 2.566, 4.465], [3.629, 10.53, 10.141], [10.409, 11.012, 3.721], [4.031, 6.62, 1.286], [1.877, 2.052, 6.747], [6.545, 0.945, 6.966], [5.223, 1.8, 9.867], [10.618, 6.1, 9.144], [4.293, 1.621, 5.193], [0.349, 4.784, 4.216], [9.103, 10.99, 7.7], [4.903, 4.291, 5.321], [7.781, 10.767, 5.005], [0.404, 8.46, 3.737], [8.928, 8.378, 8.07], [9.134, 2.446, 3.143], [7.288, 8.568, 0.872], [6.046, 0.047, 0.293], [2.166, 4.107, 1.866], [0.539, 9.158, 1.23], [5.772, 7.664, 4.061], [10.506, 4.5, 1.551], [4.558, 3.08, 2.982], [4.034, 0.354, 7.582], [2.018, 2.031, 3.66], [4.077, 3.668, 8.044], [2.04, 6.741, 8.021], [6.648, 4.307, 9.38], [4.827, 9.967, 5.408], [4.205, 4.232, 10.86], [8.72, 4.706, 4.843], [0.777, 0.098, 10.779], [5.635, 10.209, 2.751], [9.424, 3.822, 9.659], [9.994, 2.018, 0.416], [8.525, 8.773, 3.357], [1.323, 6.656, 2.282], [3.323, 1.409, 1.151], [2.473, 1.886, 9.627], [1.304, 4.046, 8.774]], "Si": [[5.126, 2.944, 4.477], [3.716, 5.377, 5.587], [0.189, 7.959, 2.231], [3.615, 7.126, 8.02], [9.507, 2.133, 9.998], [8.635, 9.819, 8.772]]}}, "structure_relaxed_by_dft": {"cubic_cell_side_angstrom": 11.079, "positions_angstrom": {"Al": [[6.597, 0.579, 9.812], [5.035, 3.563, 9.415], [2.262, 1.325, 5.201], [10.294, 5.091, 5.47]], "Ge": [[3.572, 5.784, 10.84], [3.134, 6.921, 2.717], [8.182, 0.587, 6.422], [1.04, 6.811, 9.405], [8.335, 3.043, 4.6], [10.704, 4.47, 8.452], [7.842, 4.625, 10.446], [0.068, 9.63, 10.712], [3.716, 1.085, 10.573], [0.742, 4.821, 2.541], [5.074, 0.353, 6.226], [8.728, 10.476, 3.558], [2.979, 2.613, 2.346], [3.144, 10.181, 8.419], [7.488, 7.45, 4.061], [9.321, 3.134, 1.582], [4.862, 9.126, 3.872], [6.751, 10.145, 1.424], [2.424, 3.492, 7.489], [9.484, 7.952, 6.46], [0.326, 9.901, 4.686], [8.232, 7.167, 1.288], [1.055, 0.92, 9.169]], "O": [[4.263, 6.587, 9.403], [7.064, 10.123, 9.093], [7.673, 6.303, 2.724], [7.939, 7.453, 5.724], [7.816, 3.719, 0.875], [8.134, 11.066, 2.033], [3.287, 5.9, 4.085], [10.55, 6.661, 6.151], [1.772, 10.72, 5.116], [4.233, 6.465, 6.615], [10.646, 1.794, 8.882], [8.991, 2.009, 5.867], [10.314, 9.427, 5.968], [1.834, 6.062, 10.773], [3.302, 8.584, 3.237], [9.976, 7.245, 1.584], [1.464, 10.644, 8.114], [9.485, 9.823, 10.163], [8.11, 6.285, 10.85], [3.774, 8.69, 7.866], [8.004, 1.585, 9.673], [2.385, 4.606, 6.11], [0.898, 8.519, 9.663], [10.327, 4.05, 6.869], [6.665, 2.516, 4.452], [3.591, 10.464, 10.111], [10.387, 10.971, 3.711], [4.046, 6.595, 1.279], [1.845, 2.026, 6.742], [6.53, 0.951, 6.973], [5.19, 1.788, 9.795], [10.561, 6.093, 9.114], [4.269, 1.62, 5.18], [0.341, 4.764, 4.175], [9.082, 10.935, 7.702], [4.906, 4.274, 5.289], [7.749, 10.716, 4.999], [0.4, 8.406, 3.746], [8.904, 8.328, 8.069], [9.114, 2.426, 3.136], [7.221, 8.541, 0.866], [5.996, 0.071, 0.281], [2.176, 4.109, 1.835], [0.545, 9.161, 1.254], [5.742, 7.632, 4.053], [10.462, 4.479, 1.504], [4.561, 3.06, 2.95], [4.02, 0.357, 7.579], [2.007, 2.046, 3.651], [4.062, 3.676, 7.999], [2.033, 6.722, 7.98], [6.614, 4.299, 9.326], [4.798, 9.927, 5.414], [4.186, 4.18, 10.828], [8.681, 4.7, 4.83], [0.766, 0.129, 10.713], [5.617, 10.205, 2.767], [9.371, 3.818, 9.622], [9.94, 1.992, 0.402], [8.498, 8.729, 3.339], [1.325, 6.638, 2.263], [3.297, 1.383, 1.148], [2.465, 1.883, 9.566], [1.297, 4.052, 8.756]], "Si": [[5.119, 2.925, 4.448], [3.708, 5.344, 5.558], [0.193, 7.938, 2.228], [3.617, 7.084, 7.985], [9.456, 2.126, 9.94], [8.592, 9.763, 8.766]]}}, "run_times": ["melt and quench on the learned potential PET-MAD-S 1.6 (with VASP's single points, to correct its pressure), 6 runs (97 to 102 atoms): 5,889 to 11,684 s each on 4 vCPUs (AMD EPYC).", "r²SCAN+rVV10 relaxation in VASP, 6 runs (97 to 102 atoms): 594 to 2,361 s each on 16 vCPUs (AMD EPYC, Intel Xeon).", "r²SCAN response to a field in VASP, 4 runs (97 to 102 atoms): 2,310 to 3,250 s each on 16 vCPUs (AMD EPYC, Intel Xeon).", "r²SCAN response to a field in VASP (again, by damped steps, as the Born charges had missed their sum rule), 3 runs (97 to 102 atoms): 3,997 to 4,793 s each on 16 vCPUs (AMD EPYC).", "r²SCAN+rVV10 force constants in VASP, 4 runs (97 to 102 atoms): 856 to 2,110 s each on 16 vCPUs (AMD EPYC).", "r²SCAN+rVV10 elastic constants in VASP, 6 runs (97 to 102 atoms): 2,198 to 4,895 s each on 16 vCPUs (AMD EPYC, Intel Xeon).", "HSE06 levels in VASP, 4 runs (97 to 102 atoms): 253 to 390 s each on 16 vCPUs (AMD EPYC, Intel Xeon).", "r²SCAN optical spectrum in VASP, 4 runs (97 to 102 atoms): 743 to 1,505 s each on 16 vCPUs (AMD EPYC, Intel Xeon)."]}